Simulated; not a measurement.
{"material": "amorphous Si₃₇As₃₃Se₃₀", "nominal_atomic_percent": {"As": 33.0, "Se": 30.0, "Si": 37.0}, "how_its_cells_were_made": "A learned potential (a NEP) cooled 6 melts of about 100 atoms (starting temperature 1200 K) at 0.7 K/ps, under 0.3 GPa, and another, PET-MAD, annealed them. VASP, in r²SCAN+rVV10 without spin, then relaxed each glass's atoms and volume at 0 K. The melts were cooled under a load, which was chosen to bring six trial glasses near their measured densities. So fast a quench leaves more disorder than a real glass has, and the composition may really crystallise or unmix.", "cell": "Number 6 of 6. One cell's values scatter about the glass's.", "atoms_in_the_cell": {"As": 34, "Se": 31, "Si": 38}, "structure": {"method": "A learned potential's quench, last relaxed in r²SCAN+rVV10 by our DFT code.", "cubic_cell_side_angstrom": 14.044, "positions_angstrom": {"As": [[9.27, 1.96, 7.37], [3.18, 4.5, 3.11], [9.76, 0.65, 10.49], [1.19, 13.78, 3.06], [6.46, 2.41, 10.3], [10.66, 5.15, 6.12], [12.55, 0.5, 8.43], [6.06, 13.35, 12.52], [9.98, 12.16, 1.84], [11.86, 9.0, 2.26], [8.64, 11.46, 5.49], [1.29, 3.42, 4.23], [10.13, 3.86, 2.46], [13.3, 2.35, 7.03], [7.61, 0.75, 13.8], [10.49, 7.53, 0.73], [2.36, 11.74, 12.03], [0.12, 8.37, 1.65], [6.82, 9.64, 11.7], [1.8, 8.95, 10.24], [13.55, 6.77, 5.43], [10.63, 12.93, 12.03], [13.25, 1.63, 12.32], [5.35, 4.2, 11.54], [3.91, 11.55, 10.05], [1.23, 0.07, 9.25], [13.45, 12.18, 0.41], [2.44, 13.69, 13.57], [8.28, 2.92, 3.81], [4.93, 3.63, 4.53], [7.31, 12.8, 8.92], [7.12, 13.41, 5.3], [10.05, 0.79, 5.37], [3.08, 1.83, 12.61]], "Se": [[6.73, 6.98, 13.36], [10.65, 9.29, 10.85], [4.09, 7.58, 1.84], [5.21, 13.93, 2.12], [4.51, 0.66, 7.58], [4.28, 7.3, 5.66], [11.31, 3.94, 9.8], [0.94, 7.04, 9.04], [8.12, 10.48, 13.52], [1.46, 5.05, 0.31], [1.8, 8.32, 12.57], [4.35, 10.54, 0.23], [0.98, 3.48, 9.62], [13.84, 10.38, 9.87], [4.32, 11.05, 6.82], [9.22, 3.9, 12.8], [10.82, 11.67, 8.22], [6.31, 10.27, 3.31], [2.46, 10.46, 3.61], [12.57, 12.05, 5.08], [5.04, 7.34, 9.88], [8.05, 8.98, 8.08], [7.24, 5.38, 7.03], [11.07, 1.34, 0.78], [1.0, 2.01, 2.25], [8.65, 6.38, 10.35], [12.65, 6.29, 12.19], [2.3, 13.91, 5.21], [3.69, 4.26, 7.82], [7.5, 6.66, 3.34], [6.08, 3.89, 1.07]], "Si": [[5.6, 12.38, 3.8], [0.81, 7.51, 3.76], [13.66, 5.11, 3.77], [13.74, 5.99, 1.52], [4.52, 12.8, 0.26], [11.89, 1.76, 10.3], [0.49, 12.38, 10.74], [5.73, 12.84, 7.17], [10.23, 10.58, 12.66], [8.52, 8.67, 10.28], [6.17, 11.7, 10.69], [11.65, 3.99, 4.26], [6.69, 4.5, 3.21], [8.25, 2.0, 11.89], [9.71, 13.71, 0.05], [12.16, 1.78, 5.03], [11.22, 3.33, 7.58], [11.96, 13.53, 1.79], [13.0, 13.96, 3.84], [9.18, 5.97, 1.92], [1.23, 1.68, 11.03], [4.02, 5.28, 9.86], [8.67, 3.86, 5.97], [3.08, 6.78, 3.77], [8.63, 11.16, 7.83], [11.8, 5.57, 0.24], [6.56, 6.2, 11.22], [10.63, 12.67, 6.15], [1.77, 5.44, 10.5], [4.82, 0.92, 11.24], [7.81, 5.1, 0.17], [4.29, 9.76, 2.38], [3.64, 13.85, 9.56], [13.01, 13.29, 12.35], [11.53, 10.74, 0.62], [5.08, 5.21, 6.26], [0.84, 6.23, 12.49], [3.58, 12.03, 4.88]]}}, "density": {"method": "The volume that VASP's r²SCAN+rVV10 gave after the learned potential's quench.", "known_error": "It was about 4% under the measured density in 32 chalcogenide glasses and films.", "g_per_cm3": 3.63}, "thermal_conductivity": {"method": "Calculated by the harmonic theory of Allen and Feldman, in r²SCAN+rVV10 without spin, by our plane-wave PAW DFT code. That relaxed the cell's atoms again at its volume, to 0.003 eV/Å, and found its force constants by perturbation theory, at 300 eV and Γ. They were interpolated to 4×4×4 wavevectors. The long-ranged forces of the Born charges are left out in this cell, and the levels there are smeared by 0.05 eV. A mode's diffusivity sums its couplings to the others by the heat flux, and we gave that sum's delta function a Gaussian's standard deviation of 0.58 meV, which is four spacings of the lower half of the modes. The modes have Bose–Einstein statistics, and the structure is frozen at every temperature. Anharmonicity, the long free paths of sound waves, any electrons' heat and a film's interfaces are left out.", "known_error": "It usually reads low, and it failed its check on changes. For about 35 chalcogenide glasses and films at room temperature, it gave a median of about 0.75 of the measured value, and 0.6 to 1.15 for eight in ten. Most bulk selenides read about 0.7, as did Ge₂Sb₂Te₅, the best-measured film, while one laboratory's films and two Te-rich glasses mostly read high. It followed the changes among bulk Ge–Ga–Se glasses, but among like tellurides it did worse than assuming none. Other temperatures are unchecked, and many such glasses soften or crystallise below 600 K.", "at_300_k_w_per_m_k": 0.197, "along_x_y_and_z_at_300_k_w_per_m_k": [0.212, 0.178, 0.201], "by_temperature_w_per_m_k": {"100 K": 0.163, "150 K": 0.18, "200 K": 0.189, "250 K": 0.194, "300 K": 0.197, "400 K": 0.2, "500 K": 0.202, "600 K": 0.203}, "notes_on_the_results": {"cautions": ["Its response to a field was very uneven, or off by over 10% by the program's estimate, so it was run again without the field."]}}, "run_times": ["r²SCAN+rVV10 relaxation, perturbation theory with a field and Allen–Feldman sums in our DFT code (103 atoms): 773 s on 16 vCPUs (AMD EPYC).", "r²SCAN+rVV10 relaxation, perturbation theory and Allen–Feldman sums in our DFT code (103 atoms): 722 s on 16 vCPUs (AMD EPYC)."]}